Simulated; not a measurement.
{"formula": "Pd6PtGe2", "space_group": "R-3m", "property": "electric field gradients and quadrupole couplings", "method": {"name": "r²SCAN", "program": "our DFT code", "known_error": "These runs use's own PAW data, which differ from the ground state's."}, "notes": ["The gradients are for atoms at rest. Vzz is the tensor's principal value of largest size. A coupling is the size of eQVzz/h, for the isotope's tabulated quadrupole moment Q (Stone, IAEA, INDC(NDS)-0833, 2021). A site's number counts its element's sites in the structure's order.", "Spin–orbit coupling is left out, which can move the gradients at and beside Pt. In our tests it moved some heavy elements' by next to nothing, and Bi's in Bi₂Se₃ by over half.", "We haven't compared a gradient at Pt with measurement, so the known error doesn't cover it."], "caution": "Some of these results are doubtful; see the notes after them.", "structure": {"cell": {"a": 4.346, "c": 25.447}, "sites": [["Pd", "6c", 0, 0, 0.1947], ["Pd", "6c", 0, 0, 0.3013], ["Pd", "6c", 0, 0, 0.4159], ["Pt", "3a", 0, 0, 0], ["Ge", "6c", 0, 0, 0.0988]], "relaxed_in": "r²SCAN", "starting_structure": "a calculated one from the Alexandria database"}, "values": {"sites": {"Pd1": {"Vzz_1e21_V_per_m2": 1.33, "asymmetry": 0.0, "isotope": "105Pd", "quadrupole_coupling_size_MHz": 21.3, "highest_NQR_line_MHz": 6.38}, "Pd2": {"Vzz_1e21_V_per_m2": 1.06, "asymmetry": 0.0, "isotope": "105Pd", "quadrupole_coupling_size_MHz": 16.9, "highest_NQR_line_MHz": 5.06}, "Pd3": {"Vzz_1e21_V_per_m2": -1.67, "asymmetry": 0.0, "isotope": "105Pd", "quadrupole_coupling_size_MHz": 26.7, "highest_NQR_line_MHz": 8.01}, "Pt": {"Vzz_1e21_V_per_m2": 11.0, "asymmetry": 0.0, "Vzz_axis": "along c (towards a neighbouring Ge)"}, "Ge": {"Vzz_1e21_V_per_m2": -3.64, "asymmetry": 0.0, "isotope": "73Ge", "quadrupole_coupling_size_MHz": 17.3, "highest_NQR_line_MHz": 2.88}}}, "ground_state": {"method": "r²SCAN", "program": "our DFT code", "energy_above_hull_meV_per_atom": 74, "magnetic_order": "none"}, "notes_on_the_results": {"notes": ["By Löwdin's projections in our DFT code, Pt's d orbitals hold 9.04 electrons, and dxy + dx²−y² − (dxz + dyz)/2 − dz² is +0.10, with z along the axis of Vzz. These counts move charge from anions to cations, so they compare only between sites with like neighbours, and to about 0.03 electron. A positive imbalance makes Vzz more positive, but uneven p orbitals, which aren't counted, often outweigh it.", "The gradient at Pd1, Pd2, Pd3 and Pt is what is left of large parts that cancel. In our repeats of gradients over 0.3 × 10²¹ V/m² that passed our other checks, our DFT code's and VASP's sizes differed by over a quarter at 3 of 36 sites of Pd.", "At Pd1, Pd2, Pd3 and Ge, a coarser mesh of k-points may change the gradient by up to a quarter, or by 0.04 × 10²¹ V/m² where it is small."]}, "run_times": {"this_property": ["Our DFT code, r²SCAN single point with electric field gradients (9 atoms, 3,200 k-points): 96 s on 4 vCPUs (Intel Xeon).", "Our DFT code, r²SCAN single point with electric field gradients on a coarser k-mesh as a check (9 atoms, 1,350 k-points): 1.7 min on 4 vCPUs (Intel Xeon).", "Our DFT code, r²SCAN single point (9 atoms, 722 k-points): 44 s on 4 vCPUs (Intel Xeon).", "Together these used 16 vCPU-minutes."]}}